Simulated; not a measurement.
{"formula": "Pd2S3", "space_group": "Cmcm", "property": "one free layer's structure and bands, and the energy to peel it off the crystal", "method": {"name": "r²SCAN+rVV10, with HSE06 for the gap that is marked so", "program": "dft", "known_error": "In our tests its exfoliation energies lay within the wide scatter of measurements for three crystals and 35% under the one measurement for a fourth, the gaps of 11 monolayers were on average a fifth narrower than tunnelling spectra give on a substrate (which itself narrows them), and the ionisation energies of three dichalcogenides were within 0.15 eV of the usual values on a substrate, so that with the narrow gaps their affinities came out 0.4 to 0.6 eV too large, while wide-gap BN's ionisation energy was 1.5 eV too small. Those tests were all without HSE06."}, "notes": ["The layer's values leave out spin–orbit coupling.", "The shortest contact between the crystal's layers is S–S.", "The layer was relaxed with about 14 Å of vacuum between its images, keeping its symmetry, and wasn't tested for distortions or unstable vibrations. Its cell is converged to about 0.3% by its stress, with any steps made between relaxations in fixed cells.", "The space group and the ground state are the bulk crystal's, as are the sizes of the errors in the later notes, though their warnings about the method hold for the layer too."], "caution": "Some of these results are doubtful; see the notes after them.", "values": {"exfoliation_energy_meV_per_Å2": 18.9, "exfoliation_energy_meV_per_atom": 63, "layer_band_gap_eV": 0.53, "layer_gap_is_direct": false, "layer_least_direct_gap_eV": 0.84, "layer_valence_top_at": "Γ", "layer_conduction_bottom_at": "S", "layer_band_gap_hse06_eV": 1.4, "layer_ionisation_energy_eV": 5.15, "layer_electron_affinity_eV": 4.62, "layer_magnetic_order": "none", "layer_thickness_between_outermost_nuclei_Å": 3.58, "layer_strain_when_freed_percent": {"least": -1.4, "greatest": 0.7}, "layer_spacing_in_the_crystal_Å": 5.98, "shortest_contact_between_layers_Å": 3.47}, "structure": {"free_layer": {"layer_group_in_its_standard_setting": "pmmn", "cell": {"a": 5.726, "b": 5.79, "gamma": 90.0}, "columns": ["element", "x", "y", "height_Å"], "atoms": [["Pd", 0.0, 0.0, 0.0], ["Pd", 0.0, 0.5, 0.0], ["Pd", 0.5, 0.0, 0.0], ["Pd", 0.5, 0.5, 0.0], ["S", 0.75, 0.0705, -1.791], ["S", 0.75, 0.4295, -1.791], ["S", 0.25, 0.75, -1.292], ["S", 0.75, 0.25, 1.292], ["S", 0.25, 0.5705, 1.791], ["S", 0.25, 0.9295, 1.791]], "relaxed_in": "r²SCAN+rVV10"}, "bulk_crystal": {"cell": {"a": 5.87, "b": 11.967, "c": 5.685}, "sites": [["Pd", "8d", 0.25, 0.25, 0], ["S", "4c", 0, 0.1435, 0.25], ["S", "8g", 0.1769, 0.4004, 0.25]], "relaxed_in": "r²SCAN+rVV10", "starting_structure": "a calculated one from the Open Quantum Materials Database"}}, "ground_state": {"method": "r²SCAN+rVV10", "program": "dft", "energy_above_hull_meV_per_atom": 74, "magnetic_order": "none"}, "notes_on_the_results": {"notes": ["Where the edges lie is less sure than the gap, since other valleys may come close.", "In HSE06, by the DFT code, at the same positions and without spin–orbit coupling, the layer's gap is 1.40 eV, indirect by 0.11 eV. The crystal's gap in HSE06 is 1.11 eV.", "The remaining notes are on the crystal's structure and ground state.", "In r²SCAN+rVV10, a gap as narrow as this crystal's is often half the real one, or less."]}, "run_times": {"this_property": ["r²SCAN+rVV10 single point, 6 runs (10 atoms): from 16 s (36 k-points, cell with vacuum) to 29 s (252 k-points) on 4 vCPUs (AMD EPYC), summing to 2.5 min.", "r²SCAN+rVV10 single point, 2 runs (10 atoms, 252 k-points): 9 to 11 s each on 16 vCPUs (AMD EPYC).", "r²SCAN+rVV10 relaxation in a fixed cell, 4 runs (10 atoms, 36 k-points, cell with vacuum): from 10 s (4 steps) to 12 s (5 steps) on 16 vCPUs (AMD EPYC), summing to 44 s.", "r²SCAN+rVV10 single point with band energies (10 atoms, 36 k-points, bands at 69 k-points, cell with vacuum): 19 s on 16 vCPUs (AMD EPYC).", "r²SCAN+rVV10 single point with band energies (10 atoms, 36 k-points, bands at 14 k-points, cell with vacuum): 28 s on 4 vCPUs (AMD EPYC).", "HSE06 single point with band energies (10 atoms, 18 k-points, bands at 1 k-point): 20 s on 32 vCPUs (AMD EPYC).", "HSE06 single point with band energies (10 atoms, 90 k-points, bands at 6 k-points): 33 s on 16 vCPUs (AMD EPYC).", "Together these used 53 vCPU-minutes."]}}